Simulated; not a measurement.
{"material": "amorphous Zr₇₁W₂₉ oxide", "family": "optical oxide films and glasses", "design": {"base": "Zr", "second": "W", "second_percent": 29, "third": null, "third_percent": 0, "fourth": null, "fourth_percent": 0}, "nominal_atomic_percent": {"O": 69.6, "W": 8.81, "Zr": 21.58}, "method": "One cell of this glass, which learned potentials quenched from the melt and DFT then relaxed. One cell's values scatter about the glass's. Springs kept the hot anions from pairing. So fast a quench leaves more disorder than a real glass has, and the composition may really crystallise or unmix. VASP then calculated the cells in r²SCAN+rVV10 at one k-point, without spin. A cell counts as relaxed if no force is over 0.15 eV/Å. A learned potential proposes how the ions follow a strain or a field, and directions in which it slides are pinned. That can leave one cell's modulus a fifth too high. The moduli are Voigt's averages, an upper bound. Neighbours are counted within 1.32 times the cation's usual distance to its three nearest anions, and their means are over the cations. The mean bond length averages each kind of bond's median. The formation energy is from the elements' crystals and molecules, whose runs had their own cutoff and k-meshes, with no correction. The electrons' responses are plain r²SCAN's. The spectrum is of independent electrons on a finer mesh, with the empty bands raised by HSE06's shift. Tauc's line is fitted where α is 30,000 to 200,000 per cm, and no gap is given where it ends well below the cells' lowest transitions. The index is at 633 nm, from ε∞ in a finite field, with that spectrum's dispersion.", "check_against_measurements": {"summary": "Against measurements on dense films and bulk glasses of oxides and oxynitrides, this method's mean error, and its root-mean-square error in a change, were: density 1% low and 5% (45 cases); Young's modulus 18% low and 21% (29 cases); index 1% high and 3% (34 cases); dielectric constant κ 3% low and 37% (76 cases); Tauc gap 13% low and 23% (31 cases, and 1 with no value). Over amorphous materials of all sorts, they were 1% high and 2% for 50 bond lengths, and 1% high and 13% for 53 coordination numbers. No formation energy or thermal conductivity was compared.", "properties": {"density": {"bar": "met", "least_change_taken_as_resolved": "12%"}, "Young's modulus": {"bar": "missed, with an error in a change of 21% (23% among films), against a bar of 11% and 64% for predicting no change", "least_change_taken_as_resolved": "26%"}, "refractive index": {"bar": "missed, with an error in a change of 4.1% among films, against a bar of 3.5% and 19% for predicting no change", "least_change_taken_as_resolved": "7%"}, "dielectric constant κ": {"bar": "missed, with an error in a change of 37% (45% among films), against a bar of 15% and 90% for predicting no change", "least_change_taken_as_resolved": "57%"}, "Tauc gap": {"bar": "missed, with an error in a change of 23%, against a bar of 9% and 39% for predicting no change", "least_change_taken_as_resolved": "26%"}, "mean bond length": {"bar": "missed, with an error in a change of 2.7% among films, against a bar of 2% and 22% for predicting no change", "least_change_taken_as_resolved": "4%"}, "mean coordination number": {"bar": "missed, with an error in a change of 13% (15% among films), against a bar of 10% and 69% for predicting no change", "least_change_taken_as_resolved": "17%"}}}, "known_limit": "In the comparison with measurements, five of nine films with much La or Zr had a calculated κ of 1.6 to 1.8 times the measured one, though two of LaLuO₃ had a third too little. So a rise in κ that comes from adding either may not be real.", "atoms_in_the_cell": {"O": 71, "W": 9, "Zr": 22}, "density_g_per_cm3": 6.212, "youngs_modulus_gpa": 104.496, "mean_coordination": 6.29, "mean_bond_length_angstrom": 2.07, "formation_energy_ev_per_atom": -3.166, "bulk_modulus_gpa": 112.014, "shear_modulus_gpa": 38.86, "failures": [], "structure_from_the_learned_potential": {"cubic_cell_side_angstrom": 10.944, "positions_angstrom": {"O": [[4.797, 8.98, 6.035], [10.848, 0.538, 4.64], [6.31, 9.686, 0.008], [6.123, 1.114, 8.264], [9.57, 3.107, 1.49], [10.546, 7.739, 3.795], [6.295, 7.516, 1.824], [1.518, 9.251, 3.384], [10.149, 4.642, 4.213], [3.768, 4.721, 0.082], [0.637, 2.208, 7.566], [9.218, 2.534, 9.158], [2.446, 0.722, 9.033], [0.25, 8.949, 1.099], [10.873, 0.134, 10.027], [0.389, 4.652, 9.016], [6.233, 0.677, 1.797], [7.722, 4.452, 7.565], [10.355, 6.541, 1.414], [2.202, 10.358, 5.683], [4.0, 5.901, 7.323], [8.296, 0.099, 3.221], [1.641, 2.422, 10.827], [2.141, 6.585, 9.547], [2.617, 7.508, 1.509], [10.237, 7.614, 6.2], [4.754, 9.498, 2.082], [7.539, 0.184, 5.887], [6.822, 3.928, 5.194], [6.519, 3.35, 2.269], [1.374, 6.016, 3.218], [3.314, 0.977, 3.43], [7.515, 8.537, 3.955], [8.221, 6.155, 5.377], [3.896, 0.64, 7.074], [9.434, 9.721, 5.279], [10.412, 4.657, 6.69], [1.312, 3.313, 2.902], [10.482, 7.976, 9.719], [4.712, 3.079, 6.647], [4.006, 7.685, 3.77], [8.603, 8.572, 1.283], [4.674, 7.513, 10.683], [7.402, 8.519, 6.723], [4.602, 5.64, 2.337], [1.835, 4.86, 6.158], [9.265, 1.902, 6.39], [2.807, 8.971, 7.997], [9.234, 5.415, 10.384], [0.684, 0.777, 1.794], [0.379, 10.375, 7.418], [5.371, 6.026, 5.211], [5.636, 9.48, 8.541], [1.798, 7.566, 5.609], [5.355, 0.9, 4.983], [5.913, 6.666, 8.573], [7.82, 7.862, 9.994], [4.367, 3.558, 4.045], [8.416, 0.197, 0.677], [6.776, 5.171, 0.062], [2.299, 2.207, 5.402], [2.849, 10.771, 0.516], [3.899, 2.784, 1.644], [2.798, 3.66, 8.418], [7.252, 2.51, 10.834], [4.871, 1.564, 10.54], [5.427, 3.894, 9.066], [1.193, 4.922, 0.816], [8.501, 10.624, 9.022], [8.693, 2.348, 4.028], [8.035, 5.519, 2.641]], "W": [[6.073, 8.151, 9.63], [8.41, 7.958, 5.428], [2.239, 10.526, 7.531], [1.157, 3.907, 7.609], [0.847, 7.895, 2.406], [4.098, 2.188, 5.114], [8.937, 0.644, 4.878], [1.34, 0.761, 0.105], [4.402, 7.685, 2.072]], "Zr": [[5.81, 4.855, 6.878], [8.053, 1.931, 1.953], [5.469, 3.581, 0.44], [7.084, 9.632, 2.054], [6.285, 4.995, 3.542], [4.27, 0.749, 1.647], [3.894, 5.859, 9.391], [3.816, 7.33, 5.862], [0.37, 6.022, 5.266], [4.265, 2.083, 8.615], [7.996, 4.087, 9.543], [0.515, 9.224, 5.299], [0.32, 6.239, 10.309], [10.607, 4.588, 2.242], [8.161, 6.517, 0.943], [1.39, 1.469, 3.641], [8.827, 3.904, 5.668], [5.763, 10.553, 6.691], [2.791, 4.532, 1.942], [9.878, 1.012, 8.225], [9.497, 9.418, 10.553], [6.879, 0.558, 10.135]]}}, "structure_relaxed_by_dft": {"cubic_cell_side_angstrom": 10.864, "positions_angstrom": {"O": [[4.873, 9.02, 5.894], [10.776, 0.446, 4.655], [6.231, 9.67, 0.041], [6.07, 1.252, 8.183], [9.541, 3.017, 1.455], [10.482, 7.679, 3.746], [6.312, 7.404, 1.893], [1.489, 9.226, 3.336], [10.13, 4.486, 4.209], [3.696, 4.712, 0.102], [0.68, 2.081, 7.577], [9.001, 2.446, 9.055], [2.469, 0.622, 9.021], [0.32, 8.98, 1.016], [10.794, 0.146, 9.921], [0.336, 4.499, 8.998], [6.188, 0.678, 1.977], [7.66, 4.461, 7.473], [10.354, 6.602, 1.352], [2.224, 10.265, 5.638], [3.967, 5.889, 7.224], [8.34, 0.038, 3.172], [1.766, 2.35, 10.813], [2.098, 6.522, 9.353], [2.57, 7.394, 1.458], [10.144, 7.404, 6.134], [4.755, 9.379, 2.106], [7.477, 0.081, 5.851], [6.717, 3.887, 5.109], [6.519, 3.437, 2.319], [1.361, 5.944, 3.192], [3.262, 1.009, 3.436], [7.423, 8.492, 3.97], [8.113, 5.985, 5.084], [3.787, 0.765, 7.007], [9.348, 9.565, 5.315], [10.351, 4.539, 6.662], [1.259, 3.264, 2.848], [10.358, 7.893, 9.61], [4.593, 3.147, 6.63], [3.892, 7.577, 3.716], [8.57, 8.561, 1.279], [4.617, 7.502, 10.65], [7.409, 8.142, 6.762], [4.651, 5.586, 2.27], [1.862, 4.803, 6.157], [9.21, 1.842, 6.333], [2.934, 8.862, 7.87], [9.17, 5.348, 10.321], [0.605, 0.743, 1.775], [0.397, 10.148, 7.389], [5.392, 6.09, 5.153], [5.662, 9.545, 8.454], [1.801, 7.505, 5.577], [5.322, 1.08, 4.94], [5.804, 6.687, 8.528], [7.735, 7.85, 9.907], [4.118, 3.67, 4.041], [8.327, 0.256, 0.627], [6.711, 5.22, 0.061], [2.149, 2.215, 5.377], [2.835, 10.604, 0.593], [3.911, 2.787, 1.7], [2.768, 3.676, 8.438], [7.152, 2.541, 10.807], [4.838, 1.543, 10.518], [5.404, 3.924, 9.037], [1.125, 4.854, 0.795], [8.425, 10.497, 8.922], [8.591, 2.287, 4.02], [8.245, 5.425, 2.503]], "W": [[5.998, 8.185, 9.561], [8.365, 7.799, 5.378], [2.237, 10.406, 7.479], [1.125, 3.82, 7.566], [0.842, 7.862, 2.322], [3.957, 2.277, 5.092], [8.885, 0.575, 4.851], [1.36, 0.696, 0.124], [4.379, 7.572, 2.025]], "Zr": [[5.752, 4.863, 6.779], [7.989, 1.927, 1.95], [5.42, 3.651, 0.538], [7.03, 9.556, 2.105], [6.425, 5.13, 3.523], [4.257, 0.755, 1.661], [3.868, 5.804, 9.301], [3.838, 7.38, 5.815], [0.44, 5.904, 5.207], [4.203, 2.126, 8.616], [7.861, 4.075, 9.46], [0.515, 9.108, 5.254], [0.33, 6.166, 10.186], [10.424, 4.584, 2.208], [8.146, 6.534, 0.867], [1.331, 1.44, 3.6], [8.736, 3.833, 5.611], [5.646, 10.661, 6.593], [2.712, 4.497, 1.969], [9.796, 0.965, 8.161], [9.454, 9.373, 10.459], [6.845, 0.593, 10.016]]}}, "run_times": ["melt and quench on the learned potential PET-MAD-S 1.6 (with VASP's single points, to correct its pressure), 6 runs (102 atoms): 6,960 to 7,863 s each on 4 vCPUs (AMD EPYC).", "r²SCAN+rVV10 relaxation in VASP, 6 runs (102 atoms): 382 to 1,984 s each on 16 vCPUs (AMD EPYC, Intel Xeon).", "r²SCAN response to a field in VASP, 4 runs (102 atoms): 2,537 to 3,721 s each on 16 vCPUs (AMD EPYC).", "r²SCAN+rVV10 force constants in VASP, 4 runs (102 atoms): 648 to 1,312 s each on 16 vCPUs (AMD EPYC).", "r²SCAN+rVV10 elastic constants in VASP, 6 runs (102 atoms): 834 to 1,888 s each on 16 vCPUs (AMD EPYC, Intel Xeon).", "HSE06 levels in VASP, 4 runs (102 atoms): 299 to 395 s each on 16 vCPUs (AMD EPYC, Intel Xeon).", "r²SCAN optical spectrum in VASP, 4 runs (102 atoms): 798 to 1,631 s each on 16 vCPUs (AMD EPYC, Intel Xeon)."]}